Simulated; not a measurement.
{"formula": "MgSn2O3", "space_group": "Pnma", "property": "point defect", "of": {"defect": "Sn vacancy", "site": ["Sn", "4c", 0.3571, 0.25, 0.8326]}, "method": {"name": "r²SCAN supercell at one k-point, searched from several starting structures in PBEsol, corrected for its size, and set against HSE06's band edges", "program": "VASP 6.6.1, with our DFT code for the band edges and the permittivity, and pydefect 0.10.1 for the correction"}, "notes": ["At a charge of 0 or above, the vacancy's holes can bond the anions around it in many ways. So further starting structures brought those anions together, or moved one towards the empty site. The most promising new structures, if any, were also relaxed in r²SCAN, and count where it finds them clearly lower. A still lower one isn't ruled out.", "The remaining notes are on the crystal's structure and ground state.", "The gap in r²SCAN is typically 20 to 30% too narrow, by our tests."], "caution": "Some of these results are doubtful; see the notes after them.", "values": {"host_band_gap_eV": 1.62, "stable_charges": [0, -1, -2], "transition_levels": [{"charges": "0/-1", "above_valence_band_eV": 0.04, "below_conduction_band_eV": 1.59, "kind": "shallow acceptor"}, {"charges": "-1/-2", "above_valence_band_eV": 0.15, "below_conduction_band_eV": 1.47, "kind": "shallow acceptor"}], "formation_energy_with_fermi_level_at_valence_band_top_eV": {"0": 2.23, "-1": 2.27, "-2": 2.42}, "formation_energy_with_fermi_level_in_mid_gap_eV": 0.8, "growth_for_these_energies": {"favours_the_defect": "most", "chemical_potentials_from_elements_at_0_K_eV": {"Sn": 0.0}, "in_equilibrium_with": ["the phases into which the crystal would decompose, in its place", "elemental Sn"]}}, "structure": {"cell": {"a": 6.298, "b": 3.62, "c": 16.485}, "sites": [["Mg", "4c", 0.2205, 0.25, 0.1681], ["Sn", "4c", 0.2677, 0.25, 0.5037], ["Sn", "4c", 0.3571, 0.25, 0.8326], ["O", "4c", 0.0409, 0.25, 0.2675], ["O", "4c", 0.088, 0.25, 0.0513], ["O", "4c", 0.1771, 0.25, 0.6346]], "relaxed_in": "r²SCAN", "starting_structure": "a calculated one from the Open Quantum Materials Database"}, "ground_state": {"method": "r²SCAN", "program": "our DFT code", "energy_above_hull_meV_per_atom": 101, "magnetic_order": "none"}, "notes_on_the_results": {"notes": ["Charges from +2 to −2 were calculated, in a supercell of 96 atoms whose images lie 9.6 Å apart. There, at one mean-value k-point, away from Γ, VASP relaxed 21 defect structures with PBEsol, and then, with r²SCAN, the best at each charge that the defect held. A relaxation stops, often at its first step in the second functional, once it is predicted to gain under 4 meV more in the first or 8 meV in the second, and that gain is counted. One that runs out of steps may have up to 50 meV left. The size correction (after Kumagai and Oba) uses a static permittivity of 12 to 20 by axis. Of two sites it is on the one that is lowest at a charge of −2, by 0.75 eV in PBEsol. Its other charges were started only there, and on another site its levels may differ.", "Aligned by the mean electrostatic potential, HSE06's valence-band top lies 0.23 eV below r²SCAN's, and its conduction-band bottom 0.12 eV above r²SCAN's, whose gap is 1.27 eV with the supercell's settings. These values leave out spin–orbit coupling, which hardly changes the ground state's gap. Unless it is said below, a deep level stays put while those edges move, so its depth changes by that edge's shift.", "The level (0/−1) is shallow: no deeper state of its hole was found by a search that began in PBEsol, and a hydrogen-like model with a calculated band mass of 0.69 free-electron masses binds it by roughly 0.038 eV. The level (−1/−2) is shallow: no deeper state of its hole was found by a search that began in PBEsol, and a hydrogen-like model with a calculated band mass of 0.69 free-electron masses binds it by roughly 0.15 eV.", "At a charge of −2, its 3 nearest O (at first 2.09 to 2.20 Å away) move by 0.2 to 0.5 Å outwards.", "These energies put the crystal 101 meV per atom above its competing phases of other formulas, so it is taken as level with them, which narrows the chemical potentials' range or fixes them.", "O₂ is taken as no richer than at 1000 K and 1 bar, and all else is at 0 K. With the Fermi level less than 0.41 eV below the conduction-band bottom its energy is below zero, so it would form until it had pushed the Fermi level back. No growth is in equilibrium with so unstable a crystal. Its own atoms' chemical potentials are on average 0.10 eV higher than those that are used, and one element's may be many times that, which would shift the formation energies, but not the levels."], "on_the_method": {"known_error": "This sort of defect wasn't checked systematically, but donors' levels deeper than 0.1 eV were 0.4 eV from measured ones on average, and anion vacancies' 0.6 eV; formation energies were 0.5 eV off for Schottky and Frenkel pairs, nearly all in halides, and a like calculation of neutral oxygen vacancies was 0.8 eV off."}}, "run_times": {"this_property": ["Our DFT code, r²SCAN single point (24 atoms, 30 k-points): 14 s on 4 vCPUs (AMD EPYC).", "Our DFT code, HSE06 single point with band energies (24 atoms, 64 k-points, bands at 1 k-point): 2.7 min on 32 vCPUs (AMD EPYC).", "Our DFT code, r²SCAN single point with band energies (24 atoms, 64 k-points, bands at 4 k-points): 30 s on 4 vCPUs (AMD EPYC).", "Our DFT code, r²SCAN DFPT Γ-point phonons, permittivity and Born charges with their ground state (24 atoms, 48 k-points, 231-point k-mesh for the density and further k-points of its own for the field's response): 4.8 min on 16 vCPUs (AMD EPYC).", "pydefect, finite-size charge corrections, 16 runs: 2 to 4 s each on 4 vCPUs, summing to 40 s.", "Its runs, timed or not, include those on the perfect crystal, and any on an element, but not those behind its hull of competing phases."]}}